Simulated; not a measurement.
{"formula": "Ba2CaTe3", "space_group": "P-3m1", "property": "point defect", "of": {"defect": "interstitial H"}, "method": {"name": "DD-RSH-CAM supercell at one k-point, with the atoms held where r²SCAN+rVV10 left them after a search in PBEsol, and corrected for its size", "program": "VASP 6.6.1, with our DFT code for the band gap and the permittivities, and pydefect 0.10.1 for the correction", "known_error": "Hydrogen's levels were 0.13 eV from measured ones on average in eight semiconductors."}, "notes": ["Charges from +1 to −1 were calculated, in a supercell of 48 atoms whose images lie 9.6 Å apart. There, at one mean-value k-point, away from Γ, VASP relaxed twelve defect structures with PBEsol, and then, with r²SCAN+rVV10, the best at each charge that the defect held. A relaxation stops, often at its first step in the second functional, once it is predicted to gain under 4 meV more in the first or 8 meV in the second, and that gain is counted. One that runs out of steps may have up to 50 meV left. The size correction (after Kumagai and Oba) uses a static permittivity of 11.4 to 11.5 by axis.", "VASP then ran DD-RSH-CAM on four of the defect's structures and on the perfect cell, with the atoms held. Those are the states that were stable in r²SCAN or might become so, and the hybrid hasn't tested any other charge. The valence-band top is the perfect cell's highest level, moved by r²SCAN's step from its k-point to the true top, and the gap of 2.6 eV is DD-RSH-CAM's by our DFT code. These values leave out spin–orbit coupling, which narrows the ground state's gap by 0.24 eV. DD-RSH-CAM's share of exact exchange falls from 100% at short range to 18% at long range, which is the inverse of the crystal's electronic permittivity, and is half way between at 0.4 Å.", "The exact exchange is cut off at 7.7 Å, the radius of a sphere of the supercell's volume, but the nearest images lie only 9.6 Å apart. A bond's or an ion's electrons spread over an Å or two, so they partly exchange with their own copies, which lowers the valence band, and can put a level in DD-RSH-CAM too high in the gap by perhaps 0.2 eV.", "Only its likeliest places were calculated, so a lower one may have been missed.", "The remaining notes are on the crystal's structure and ground state.", "The gap in r²SCAN+rVV10 is typically 20 to 30% too narrow, by our tests.", "With spin–orbit coupling a gap in r²SCAN+rVV10 is usually too narrow, so it needn't be nearer the real one than the gap without."], "caution": "Some of these results are doubtful; see the notes after them.", "values": {"stable_charges": null, "transition_levels": null}, "structure": {"cell": {"a": 4.797, "c": 11.804}, "sites": [["Ba", "2d", "1/3", "2/3", 0.3227], ["Ca", "1a", 0, 0, 0], ["Te", "1b", 0, 0, 0.5], ["Te", "2d", "1/3", "2/3", 0.8551]], "relaxed_in": "r²SCAN+rVV10", "starting_structure": "a calculated one from the Open Quantum Materials Database"}, "ground_state": {"method": "r²SCAN+rVV10", "program": "our DFT code", "energy_above_hull_meV_per_atom": 24, "magnetic_order": "none"}, "notes_on_the_results": {"notes": ["Its levels in DD-RSH-CAM aren't settled, since the exact exchange reaches too far for a supercell of this shape.", "Counting from the valence-band top, the study from r²SCAN+rVV10's energies, in HSE06's gap of 2.2 eV, has (+1/−1) at 1.06 eV. That puts (+1/−1) 1.12 eV below HSE06's conduction-band bottom.", "These further numbers aren't settled. By DD-RSH-CAM's own states, at +1, 0 and −1, the metastable (0/−1) lies 0.97 eV above the valence-band top, and (+1/−1) lies 1.20 eV below the conduction-band bottom."]}, "run_times": {"this_property": ["Our DFT code, r²SCAN DFPT permittivity and Born charges with their ground state (6 atoms, 72 k-points, further k-points of its own for the field's response): 33 s on 4 vCPUs (Intel Xeon).", "Our DFT code, RPA@r²SCAN dielectric matrix at one q-point with its ground state (6 atoms, 4 k-points, 981 empty bands, 150 eV screening cutoff): 17 s on 16 vCPUs (Intel Xeon).", "Our DFT code, DD-RSH-CAM single point (6 atoms, 50 k-points): 50 s on 16 vCPUs (Intel Xeon).", "Our DFT code, DD-RSH-CAM's screened stand-in single point with band energies (6 atoms, 50 k-points, bands at 1 k-point): 78 s on 16 vCPUs (Intel Xeon).", "Our DFT code, r²SCAN single point, 2 runs (6 atoms): 6 s (50 k-points) and 13 s (243 k-points) on 4 vCPUs (AMD EPYC).", "Our DFT code, r²SCAN single point with band energies, 2 runs (6 atoms, 50 k-points): 10 s (bands at 20 k-points) and 15 s (bands at 52 k-points) on 4 vCPUs (AMD EPYC).", "Our DFT code, HSE06 single point with band energies (6 atoms, 50 k-points, bands at 1 k-point): 29 s on 16 vCPUs (AMD EPYC).", "Our DFT code, r²SCAN single point with band energies (6 atoms, 72 k-points, bands at 4 k-points): 6 s on 4 vCPUs (AMD EPYC).", "Our DFT code, r²SCAN DFPT Γ-point phonons, permittivity and Born charges with their ground state (6 atoms, 72 k-points, further k-points of its own for the field's response): 21 s on 16 vCPUs (AMD EPYC).", "pydefect, finite-size charge corrections, 21 runs: 2 to 4 s each on 4 vCPUs, summing to 61 s.", "Its runs, timed or not, include those on the perfect crystal, and the semilocal search for the defect's structures."]}}